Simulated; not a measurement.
{"formula": "ZrTaPd14", "space_group": "P4/mmm", "property": "electric field gradients and quadrupole couplings", "method": {"name": "r²SCAN", "program": "our DFT code", "known_error": "In our tests on 74 crystals, 83 quadrupole couplings of various elements lay typically 10% from the measured ones, and within 25% four times in five, though small ones can be far off."}, "notes": ["The gradients are for atoms at rest. Vzz is the tensor's principal value of largest size. A coupling is the size of eQVzz/h, for the isotope's tabulated quadrupole moment Q (Stone, IAEA, INDC(NDS)-0833, 2021). A site's number counts its element's sites in the structure's order.", "Spin–orbit coupling is left out, which can move the gradients at and beside Ta. In our tests it moved some heavy elements' by next to nothing, and Bi's in Bi₂Se₃ by over half."], "caution": "Some of these results are doubtful; see the notes after them.", "values": {"sites": {"Zr": {"Vzz_1e21_V_per_m2": -1.45, "asymmetry": 0.0, "isotope": "91Zr", "quadrupole_coupling_size_MHz": 6.17, "highest_NQR_line_MHz": 1.85}, "Ta": {"Vzz_1e21_V_per_m2": -6.82, "asymmetry": 0.0, "isotope": "181Ta", "quadrupole_coupling_size_MHz": 523, "highest_NQR_line_MHz": 112}, "Pd1": {"Vzz_1e21_V_per_m2": -3.42, "asymmetry": 0.0, "Vzz_axis": "along c", "isotope": "105Pd", "quadrupole_coupling_size_MHz": 54.6, "highest_NQR_line_MHz": 16.4}, "Pd2": {"Vzz_1e21_V_per_m2": -4.88, "asymmetry": 0.0, "Vzz_axis": "along c", "isotope": "105Pd", "quadrupole_coupling_size_MHz": 77.9, "highest_NQR_line_MHz": 23.4}, "Pd3": {"Vzz_1e21_V_per_m2": -1.32, "asymmetry": 0.54, "Vzz_axis": "along c", "isotope": "105Pd", "quadrupole_coupling_size_MHz": 21.1, "highest_NQR_line_MHz": 6.02}, "Pd4": {"Vzz_1e21_V_per_m2": -10.4, "asymmetry": 0.24, "Vzz_axis": "along c", "isotope": "105Pd", "quadrupole_coupling_size_MHz": 166, "highest_NQR_line_MHz": 49.3}, "Pd5": {"Vzz_1e21_V_per_m2": -5.51, "asymmetry": 0.47, "Vzz_axis": "at right angles to c", "isotope": "105Pd", "quadrupole_coupling_size_MHz": 87.9, "highest_NQR_line_MHz": 25.4}}}, "structure": {"cell": {"a": 5.583, "c": 7.855}, "sites": [["Zr", "1a", 0, 0, 0], ["Ta", "1c", 0.5, 0.5, 0], ["Pd", "1b", 0, 0, 0.5], ["Pd", "1d", 0.5, 0.5, 0.5], ["Pd", "2e", 0, 0.5, 0.5], ["Pd", "2f", 0, 0.5, 0], ["Pd", "8r", 0.2529, 0.2529, 0.2452]], "relaxed_in": "r²SCAN", "starting_structure": "a calculated one from the Alexandria database"}, "ground_state": {"method": "r²SCAN", "program": "our DFT code", "energy_above_hull_meV_per_atom": 41, "magnetic_order": "none"}, "notes_on_the_results": {"notes": ["At Pd1, a coarser mesh of k-points changes the gradient by 5%.", "At Pd3, a coarser mesh of k-points changes the gradient by 7%.", "By Löwdin's projections, Pd2's d orbitals hold 9.36 electrons, and dxy + dx²−y² − (dxz + dyz)/2 − dz² is −0.11, with z along the axis of Vzz; Pd4's d orbitals hold 9.27 electrons, and dxy + dx²−y² − (dxz + dyz)/2 − dz² is −0.07, with z along the axis of Vzz; Pd5's d orbitals hold 9.29 electrons, and dxy + dx²−y² − (dxz + dyz)/2 − dz² is −0.05, with z along the axis of Vzz. These counts move charge from anions to cations, so they compare only between sites with like neighbours, and to about 0.03 electron. A positive imbalance makes Vzz more positive, but uneven p orbitals, which aren't counted, often outweigh it.", "The gradient at Pd1, Pd2, Pd3, Pd4 and Pd5 is what is left of large parts that cancel. In our repeats of gradients over 0.3 × 10²¹ V/m² that passed our other checks, our DFT code's and VASP's sizes differed by over a quarter at 3 of 36 sites of Pd and 12 of 55 of Pt.", "At Zr and Ta, a coarser mesh of k-points may change the gradient by up to a quarter, or by 0.04 × 10²¹ V/m² where it is small."]}, "run_times": {"this_property": ["Our DFT code, r²SCAN single point with electric field gradients (16 atoms, 768 k-points): 23 s on 16 vCPUs (Intel Xeon).", "Our DFT code, r²SCAN single point with electric field gradients (16 atoms, 392 k-points): 92 s on 4 vCPUs (Intel Xeon).", "Our DFT code, r²SCAN single point (16 atoms, 864 k-points): 50 s on 16 vCPUs (Intel Xeon).", "Together these used 26 vCPU-minutes."]}}